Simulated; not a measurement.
{"formula": "Cu3PS4", "space_group": "Pmn2_1", "property": "point defect", "of": {"defect": "Cl on S's site", "site": ["S", "4b", 0.2372, 0.668, 0.6183]}, "method": {"name": "r²SCAN supercell at one k-point, searched from several starting structures in PBEsol, corrected for its size, and set against HSE06's band edges", "program": "VASP 6.6.1, with our DFT code for the band edges and the permittivity, and pydefect 0.10.1 for the correction", "known_error": "Twenty donors' levels were 0.15 eV from measured ones on average, but the seven deeper than 0.1 eV were 0.4 off and the worst 1.4; formation energies were 0.5 eV off for Schottky and Frenkel pairs, nearly all in halides, and a like calculation of neutral oxygen vacancies was 0.8 eV off."}, "notes": ["Only the nearest neighbours are listed, so longer bonds may be left out.", "The remaining notes are on the crystal's structure and ground state.", "r²SCAN puts Cu's and Ag's filled d levels too high, so such a compound's gap is typically 0.6 to 1.1 eV too narrow, and can close."], "caution": "Some of these results are doubtful; see the notes after them.", "structure": {"cell": {"a": 7.22, "b": 6.291, "c": 6.038}, "sites": [["Cu", "2a", 0, 0.1514, 0], ["Cu", "4b", 0.2471, 0.3248, 0.4924], ["P", "2a", 0, 0.8256, 0.5027], ["S", "2a", 0, 0.1355, 0.6231], ["S", "2a", 0, 0.8213, 0.158], ["S", "4b", 0.2372, 0.668, 0.6183]], "relaxed_in": "r²SCAN", "starting_structure": "a measured one from the Crystallography Open Database"}, "values": {"host_band_gap_eV": 2.24, "stable_charges": [0, -1], "further_charges_may_be_stable": true, "transition_levels": [{"charges": "0/-1", "above_valence_band_eV": null, "below_conduction_band_eV": null}], "formation_energy_with_fermi_level_at_valence_band_top_eV": {"0": null, "-1": 2.21}, "formation_energy_with_fermi_level_in_mid_gap_eV": 1.09, "growth_for_these_energies": {"favours_the_defect": "most", "chemical_potentials_from_elements_at_0_K_eV": {"Cl": -1.2, "S": -0.65}, "in_equilibrium_with": ["Cl₂ gas at 1000 K and 1 bar", "solid Cu₃Cl₄ from OQMD", "solid Cu₂P from Alexandria"]}, "unpaired_electrons": {"0": 1, "-1": 0}}, "ground_state": {"method": "r²SCAN", "program": "our DFT code", "energy_above_hull_meV_per_atom": 0, "magnetic_order": "none"}, "notes_on_the_results": {"notes": ["Charges from +1 to −1 were calculated, in a supercell of 64 atoms whose images lie 11.3 Å apart. There, at one mean-value k-point, away from Γ, VASP relaxed eleven defect structures with PBEsol, and then, with r²SCAN, the best at each charge that the defect held. A relaxation stops, often at its first step in the second functional, once it is predicted to gain under 4 meV more in the first or 8 meV in the second, and that gain is counted. One that runs out of steps may have up to 50 meV left. The size correction (after Kumagai and Oba) uses a static permittivity of 9.6 to 10.2 by axis. Of three sites it is on the one that is lowest at a charge of +1, by 0.13 and 0.16 eV in PBEsol. Its other charges were started only there, and on another site its levels may differ.", "Aligned by the mean electrostatic potential, HSE06's valence-band top lies 0.69 eV below r²SCAN's, and its conduction-band bottom 0.15 eV above r²SCAN's, whose gap is 1.40 eV with the supercell's settings. Unless it is said below, a deep level stays put while those edges move, so its depth changes by that edge's shift.", "It isn't clear whether one of its orbitals shifts with a band edge from r²SCAN to HSE06, which leaves its donor level (between 1.55 and 2.24 eV below the conduction-band bottom) and its acceptor level (between 0.70 and 1.12 eV above the valence-band top) unsettled.", "At a charge of 0, with one unpaired electron and 48% of the atoms' spin on one P and three S, it has 3 Cu at 2.32 to 2.38 Å, where S had 1 P at 2.10 Å and 3 Cu at 2.26 to 2.32 Å, and lies 0.6 Å off the site. At a charge of −1, it has 3 Cu at 2.33 to 2.38 Å, where S had 1 P at 2.10 Å and 3 Cu at 2.26 to 2.32 Å, and lies 0.9 Å off the site.", "At a charge of 0 the defect can capture an electron from the conduction-band bottom, which frees 1.12 eV. Its luminescence isn't settled, since its level (0/−1) turns on whether one of its orbitals moves with a band edge, which is in doubt, so these numbers are only for information. The atoms then move, by 2.5 amu^½ Å in mass-weighted distance, and give 0.31 eV to phonons, so the emission peaks at 0.81 eV. Of that relaxation, 0.02 eV is the correction for the cell's size, mostly for the ions' polarisation beyond it. The motion and its forces are only those within the cell. By the forces that set off that motion, the phonons' mean energy is 36 meV, and so the Huang–Rhys factor is 8.7. That makes the band 0.25 eV wide at half its height in the cold, and 0.32 eV at 300 K. The two states' parabolas cross 0.52 eV up, which is the classical barrier to capture without light. Any error in HSE06's gap passes into these energies.", "The charge +1 would be stable if its energy weren't taken to move with the valence-band top from r²SCAN to HSE06. In our runs HSE06 gave about two thirds of such defects a positive charge, so any level near that band may be wrong, and +1 may be stable.", "These numbers aren't settled, and are only for information. With the Fermi level at the valence-band top, the formation energy came out at 1.79 eV at a charge of +1 and 1.09 eV at 0. Counted from the valence-band top, the runs put the level (0/−1) at 1.12 eV.", "Cl₂ is taken as no richer than at 1000 K and 1 bar, and all else is at 0 K. With the Fermi level less than 0.03 eV below the conduction-band bottom its energy is below zero, so it would form until it had pushed the Fermi level back."]}, "run_times": {"this_property": ["Our DFT code, r²SCAN single point (16 atoms, 36 k-points): 8 s on 4 vCPUs (AMD EPYC).", "Our DFT code, HSE06 single point with band energies (16 atoms, 54 k-points, bands at 3 k-points): 85 s on 16 vCPUs (AMD EPYC).", "Our DFT code, r²SCAN single point with band energies (16 atoms, 64 k-points, bands at 4 k-points): 13 s on 4 vCPUs (AMD EPYC).", "Our DFT code, r²SCAN DFPT Γ-point phonons, permittivity and Born charges with their ground state (16 atoms, 96 k-points, further k-points of its own for the field's response): 80 s on 16 vCPUs (AMD EPYC).", "pydefect, finite-size charge corrections, 15 runs: 2 to 4 s each on 4 vCPUs, summing to 38 s.", "Its runs, timed or not, include those on the perfect crystal, and any on an element, but not those behind its hull of competing phases."]}}